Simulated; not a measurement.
{"molecule": "RuO2(OH)2", "what": "How dihydroxodioxoruthenium ionises, takes up an electron and breaks into ions, in the gas", "formula": "H2O4Ru", "ligands": {"OH": "hydroxo"}, "about": "Each species is calculated as one molecule in vacuum, in its lowest form found. Molecules are chosen to fill series, and some have never been made.", "series": ["The ions of MO2(OH)2, in the gas", "The ions of RuO2X2, in the gas", "The ions of RuOₙ(OH)2, in the gas", "The ions of RuO2(OH)ₙ, in the gas", "Ions by the loss of O from MO2(OH)2, in the gas", "Ions by the loss of O from RuO2X2, in the gas", "Ions by the loss of O from RuO2(OH)ₙ, in the gas", "Ions by the loss of OH from MO2(OH)2, in the gas", "Ions by the loss of X from RuO2X2, in the gas", "Ions by the loss of OH from RuOₙ(OH)2, in the gas"], "method": {"program": "PySCF 2.15.1, with density fitting. Our own code converges most of its orbitals, by direct minimisation, moves the atoms, and does some of its sums in a faster order.", "structures": "Relaxed in ωB97X-D3(BJ) and def2-TZVP (def2-SVP on C and H past 12 atoms), with core potentials beyond Kr, and with diffuse s and p functions for an anion. Differences of its forces gave the harmonic vibrations. Hirshfeld's charges and spins rest on spherical, spin-restricted Hartree–Fock atoms in their ground configurations, with fractional fillings.", "search": "A neutral's shapes, conformers and spins were searched with the learned potential OrbMol-v2, and then with DFT. Each ion was relaxed in its likely spins, first in def2-SVP, from the neutral's structure, from forms that the potential proposed and, with up to 8 atoms, from stretched and bent ones. It's the lowest form that any start reached, even if its bonds changed. Other isomers weren't searched for, and may lie lower.", "energies": "Differences of single points on those structures, with all electrons and scalar relativity (X2C), in x2c-TZVPPall with diffuse s, p and d functions (on H, x2c-TZVPall with a diffuse s). Each electronic state is the lowest found in ωB97X-D3(BJ), and the other methods start from it. Open shells are unrestricted, and so is a singlet where that was found to lower it. The main method is ωB97M-V, whose VV10 term is added after convergence, and B2GP-PLYP is a double hybrid. Each species has the spin that is lowest in ωB97M-V, unless all three other functionals put another lower. PBE0, and r²SCAN more so, tend to spread a hole or an extra electron too widely, which makes such ions too stable. An anion counts only if it holds its electron, in ωB97M-V and at its own structure, since the energy of one that doesn't depends on the basis.", "CCSD(T)": "On BHandHLYP's determinant of the same state, in x2c-QZVPPall with diffuse s to f functions (on H, x2c-TZVPPall with diffuse s and p). The empty orbitals are cut to the natural ones with fillings over about 10⁻⁴, and MP2 adds the rest. The valence is correlated, with the outer core of groups 1 to 12 and the filled d shell of groups 13 and 14. It isn't extrapolated to a complete basis.", "shared_terms": "Every method's value includes the same spin–orbit shift, from two-component X2C with Boettger's screening, in a split-valence basis, with 30% exact and 70% non-collinear Slater exchange, whose spin part is scaled where a transition metal's spin would otherwise change. In tests that scaling itself lowered a state by up to 0.14 eV (2% of an ionisation energy), and which states had it isn't recorded. The shift can also miss much of a degenerate level's lowering, which matters most in small radicals of heavy metals. Adiabatic values and thresholds are for 0 K, with the same unscaled zero-point energies. Vertical ones have none. An affinity is positive where the anion lies below the neutral.", "neutrals_whose_search_was_refined_in_PBE0-D3(BJ)_in_dft": ["OH"]}, "checks_against_measurements": ["On 24 measured vertical ionisation energies of transition metals' compounds (d⁰ and d¹⁰ halides and oxides, metallocenes and two carbonyls), ωB97M-V is off by a mean of 0.22 eV (2.3%), which passes the limit of 5% that was set beforehand, as do its trends. It had no case like this one, so this counts as unchecked.", "On 23 measured adiabatic ionisation energies of transition metals' compounds (small oxides, carbonyls, Cp compounds and three monofluorides), ωB97M-V is off by a mean of 0.22 eV (2.9%), which passes the limit of 5% that was set beforehand, as do its trends. It had no case like this one, so this counts as unchecked.", "On 36 measured adiabatic electron affinities of transition metals' compounds (mostly oxides and carbonyls, with only two halides), ωB97M-V is off by a mean of 0.20 eV (9.8%), which passes the limit of 12% that was set beforehand, as do its trends. It had no case like this one, so this counts as unchecked.", "On 14 measured vertical detachment energies (two thirds of them of metal halides' closed-shell anions), ωB97M-V is off by a mean of 0.13 eV (2.7%), but that is too few to judge. It gave no value for 1 more. Its mean signed error is -2.0%, and its largest is 0.22 eV. Its differences between related molecules are 17% off, and 5 of the 5 that are clearly not zero have the right sign. The other methods' mean errors are PBE0-D3(BJ) 11.1% on 14, r²SCAN-D4 15.0% on 14, B2GP-PLYP-D3(BJ) 5.4% on 14, CCSD(T) 1.2% on 14.", "On 16 measured thresholds of dissociative ionisation (of halomethanes, three hydrides and three carbonyls), ωB97M-V is off by a mean of 0.25 eV (2.1%), which passes the limit of 3% that was set beforehand, as do its trends. It had no case like this one, so this counts as unchecked.", "Vertical affinities and the other thresholds have no check of their own."], "check_of_the_search": "120 of these molecules, of up to 25 atoms, were drawn at random and calculated again from other starts, with twice the search. Of 63 main-group ones, 59 kept their ionisation energies and adiabatic affinity within 0.05 eV (about 0.5% of an ionisation energy), and in 1 a value changed by over 0.2 eV or only one search found the ion. Of 57 with a transition metal, 54 kept their ionisation energies and adiabatic affinity within 0.05 eV (about 0.5% of an ionisation energy), and in none a value changed by over 0.2 eV or only one search found the ion.", "check_in_a_second_code": "Psi4 1.11 repeated ωB97M-V's single points for 56 small molecules drawn at random, from its own first guess and with no search for the electronic state. Of 99 adiabatic ionisation energies and affinities, 88 agree within 0.02 eV (about 0.2% of an ionisation energy, or 1% of an affinity), and 9 differ by over 0.1 eV. In 8 of those Psi4's total energies are the higher, as they would be if it stopped in a higher state. The median difference is 0.3 meV. ", "doubts": ["Some of these results are doubtful; see the notes after them."], "ionisation": {"vertical_ionisation_energy": {"eV": {"ωB97M-V": 10.68, "PBE0-D3(BJ)": 10.38, "r²SCAN-D4": 9.94, "B2GP-PLYP-D3(BJ)": 11.45, "CCSD(T)": 10.28}, "agreement": "They agree on its sign, and span 1.51 eV (14% of ωB97M-V's).", "of_which_eV": {"spin–orbit": 0.0}}, "adiabatic_ionisation_energy": {"eV": {"ωB97M-V": 10.28, "PBE0-D3(BJ)": 9.97, "r²SCAN-D4": 9.66, "B2GP-PLYP-D3(BJ)": 10.8, "CCSD(T)": 10.16}, "agreement": "They agree on its sign, and span 1.14 eV (11% of ωB97M-V's).", "of_which_eV": {"zero-point": -0.05, "spin–orbit": 0.0}}, "the_ion's_relaxation_from_the_neutral's_structure_in_ωB97M-V_eV": -0.35, "the_orbital_that_is_emptied_in_ωB97M-V": {"percent_on": {"Ru 4d": 55, "O 2p": 39}, "rms_radius_Å": 1.4, "without_that_electron_it_is_a": "doublet"}}, "attachment": {"vertical_electron_affinity": {"eV": {"ωB97M-V": 2.2, "PBE0-D3(BJ)": 2.03, "r²SCAN-D4": 1.67, "B2GP-PLYP-D3(BJ)": 1.49, "CCSD(T)": 1.78}, "agreement": "They agree on its sign, and span 0.71 eV (32% of ωB97M-V's).", "of_which_eV": {"spin–orbit": 0.0}}, "adiabatic_electron_affinity": {"eV": {"ωB97M-V": 2.71, "PBE0-D3(BJ)": 2.54, "r²SCAN-D4": 2.32, "B2GP-PLYP-D3(BJ)": 2.18, "CCSD(T)": 2.42}, "agreement": "They agree on its sign, and span 0.53 eV (20% of ωB97M-V's).", "of_which_eV": {"zero-point": 0.06, "spin–orbit": 0.0}}, "anion's_vertical_detachment_energy": {"eV": {"ωB97M-V": 3.0, "PBE0-D3(BJ)": 2.79, "r²SCAN-D4": 2.39, "B2GP-PLYP-D3(BJ)": 2.08, "CCSD(T)": 2.44}, "agreement": "They agree on its sign, and span 0.92 eV (31% of ωB97M-V's).", "of_which_eV": {"spin–orbit": 0.0}}, "the_ion's_relaxation_from_the_neutral's_structure_in_ωB97M-V_eV": -0.44, "the_extra_electron's_orbital_in_the_relaxed_anion_in_ωB97M-V": {"percent_on": {"O 2p": 52, "Ru 4d": 46}, "rms_radius_Å": 1.5, "without_that_electron_it_is_a": "singlet"}}, "breaking": {"a_threshold_is": "The least energy that an electron has to bring, for two parts at rest in their lowest forms. An ion can appear later than that, since no barrier or rate of breaking is calculated, and attachment happens only at the molecule's resonances, which aren't calculated either. A negative threshold means that the step gives out energy. To break a bond into neutrals or an ion pair, an electron usually has to excite the molecule first, which can take several eV more than the energy given. Only the breaks that are listed were calculated, and another, such as one within a ligand or the loss of H2 or HX, may need less.", "breaks": [{"parts": [{"species": "RuO(OH)2", "name": "dihydroxooxoruthenium", "spins": {"RuO(OH)2": "triplet", "RuO(OH)2⁺": "doublet", "RuO(OH)2⁻": "doublet"}, "in_ωB97M-V_eV": {"adiabatic ionisation energy": 9.3, "adiabatic electron affinity": 2.15}}, {"species": "O", "name": "oxygen atom", "spins": {"O": "triplet", "O⁺": "quartet", "O⁻": "doublet"}, "in_ωB97M-V_eV": {"adiabatic ionisation energy": 13.79, "adiabatic electron affinity": 1.47}}], "thresholds": [{"bond dissociation energy at 0 K": "RuO2(OH)2 → RuO(OH)2 + O", "eV": {"ωB97M-V": 3.8, "PBE0-D3(BJ)": 3.94, "r²SCAN-D4": 4.6, "B2GP-PLYP-D3(BJ)": 4.63, "CCSD(T)": 4.39}, "agreement": "They agree on its sign, and span 0.83 eV (22% of ωB97M-V's).", "of_which_eV": {"zero-point": -0.15, "spin–orbit": -0.02}}, {"dissociative ionisation": "e⁻ + RuO2(OH)2 → RuO(OH)2⁺ + O + 2 e⁻", "eV": {"ωB97M-V": 13.11, "PBE0-D3(BJ)": 13.19, "r²SCAN-D4": 13.61, "B2GP-PLYP-D3(BJ)": 13.99, "CCSD(T)": 13.5}, "agreement": "They agree on its sign, and span 0.88 eV (7% of ωB97M-V's).", "of_which_eV": {"zero-point": -0.19, "spin–orbit": -0.01}, "dissociation_energy_of_RuO2(OH)2⁺_into_these_in_ωB97M-V_eV": 2.83}, {"dissociative ionisation": "e⁻ + RuO2(OH)2 → RuO(OH)2 + O⁺ + 2 e⁻", "eV": {"ωB97M-V": 17.59, "PBE0-D3(BJ)": 17.77, "r²SCAN-D4": 18.29, "B2GP-PLYP-D3(BJ)": 18.28, "CCSD(T)": 17.89}, "agreement": "They agree on its sign, and span 0.70 eV (4% of ωB97M-V's).", "of_which_eV": {"zero-point": -0.15, "spin–orbit": -0.02}, "dissociation_energy_of_RuO2(OH)2⁺_into_these_in_ωB97M-V_eV": 7.31}, {"dissociative attachment": "e⁻ + RuO2(OH)2 → RuO(OH)2⁻ + O", "eV": {"ωB97M-V": 1.65, "PBE0-D3(BJ)": 1.98, "r²SCAN-D4": 2.71, "B2GP-PLYP-D3(BJ)": 2.58, "CCSD(T)": 2.19}, "agreement": "They agree on its sign, and span 1.06 eV (64% of ωB97M-V's).", "of_which_eV": {"zero-point": -0.17, "spin–orbit": 0.0}, "dissociation_energy_of_RuO2(OH)2⁻_into_these_in_ωB97M-V_eV": 4.37}, {"dissociative attachment": "e⁻ + RuO2(OH)2 → RuO(OH)2 + O⁻", "eV": {"ωB97M-V": 2.33, "PBE0-D3(BJ)": 2.58, "r²SCAN-D4": 3.11, "B2GP-PLYP-D3(BJ)": 3.26, "CCSD(T)": 3.0}, "agreement": "They agree on its sign, and span 0.93 eV (40% of ωB97M-V's).", "of_which_eV": {"zero-point": -0.15, "spin–orbit": -0.02}, "dissociation_energy_of_RuO2(OH)2⁻_into_these_in_ωB97M-V_eV": 5.04}, {"ion pair": "e⁻ + RuO2(OH)2 → RuO(OH)2⁺ + O⁻ + e⁻", "eV": {"ωB97M-V": 11.64, "PBE0-D3(BJ)": 11.82, "r²SCAN-D4": 12.12, "B2GP-PLYP-D3(BJ)": 12.62, "CCSD(T)": 12.11}, "agreement": "They agree on its sign, and span 0.98 eV (8% of ωB97M-V's).", "of_which_eV": {"zero-point": -0.19, "spin–orbit": -0.01}}]}, {"parts": [{"species": "RuO2(OH)", "name": "hydroxodioxoruthenium", "spins": {"RuO2(OH)": "doublet", "RuO2(OH)⁺": "singlet", "RuO2(OH)⁻": "singlet"}, "in_ωB97M-V_eV": {"adiabatic ionisation energy": 10.14, "adiabatic electron affinity": 2.93}}, {"species": "OH", "name": "hydroxyl radical", "spins": {"OH": "doublet", "OH⁺": "triplet", "OH⁻": "singlet"}, "in_ωB97M-V_eV": {"adiabatic ionisation energy": 12.98, "adiabatic electron affinity": 1.7}}], "thresholds": [{"bond dissociation energy at 0 K": "RuO2(OH)2 → RuO2(OH) + OH", "eV": {"ωB97M-V": 2.71, "PBE0-D3(BJ)": 2.77, "r²SCAN-D4": 3.01, "B2GP-PLYP-D3(BJ)": 2.94, "CCSD(T)": 2.84}, "agreement": "They agree on its sign, and span 0.30 eV (11% of ωB97M-V's).", "of_which_eV": {"zero-point": -0.22, "spin–orbit": -0.01}}, {"dissociative ionisation": "e⁻ + RuO2(OH)2 → RuO2(OH)⁺ + OH + 2 e⁻", "eV": {"ωB97M-V": 12.84, "PBE0-D3(BJ)": 12.85, "r²SCAN-D4": 12.87, "B2GP-PLYP-D3(BJ)": 12.56, "CCSD(T)": 12.69}, "agreement": "They agree on its sign, and span 0.31 eV (2% of ωB97M-V's).", "of_which_eV": {"zero-point": -0.22, "spin–orbit": -0.02}, "dissociation_energy_of_RuO2(OH)2⁺_into_these_in_ωB97M-V_eV": 2.57}, {"dissociative ionisation": "e⁻ + RuO2(OH)2 → RuO2(OH) + OH⁺ + 2 e⁻", "eV": {"ωB97M-V": 15.68, "PBE0-D3(BJ)": 15.73, "r²SCAN-D4": 16.01, "B2GP-PLYP-D3(BJ)": 15.87, "CCSD(T)": 15.76}, "agreement": "They agree on its sign, and span 0.33 eV (2% of ωB97M-V's).", "of_which_eV": {"zero-point": -0.26, "spin–orbit": -0.01}, "dissociation_energy_of_RuO2(OH)2⁺_into_these_in_ωB97M-V_eV": 5.41}, {"dissociative attachment": "e⁻ + RuO2(OH)2 → RuO2(OH)⁻ + OH", "eV": {"ωB97M-V": -0.22, "PBE0-D3(BJ)": 0.06, "r²SCAN-D4": 0.49, "B2GP-PLYP-D3(BJ)": 0.28, "CCSD(T)": 0.0}, "agreement": "They disagree on its sign, and span 0.71 eV (323% of ωB97M-V's).", "of_which_eV": {"zero-point": -0.22, "spin–orbit": 0.0}, "dissociation_energy_of_RuO2(OH)2⁻_into_these_in_ωB97M-V_eV": 2.49}, {"dissociative attachment": "e⁻ + RuO2(OH)2 → RuO2(OH) + OH⁻", "eV": {"ωB97M-V": 1.0, "PBE0-D3(BJ)": 1.2, "r²SCAN-D4": 1.4, "B2GP-PLYP-D3(BJ)": 1.2, "CCSD(T)": 1.06}, "agreement": "They agree on its sign, and span 0.40 eV (40% of ωB97M-V's).", "of_which_eV": {"zero-point": -0.22, "spin–orbit": -0.01}, "dissociation_energy_of_RuO2(OH)2⁻_into_these_in_ωB97M-V_eV": 3.71}, {"ion pair": "e⁻ + RuO2(OH)2 → RuO2(OH)⁺ + OH⁻ + e⁻", "eV": {"ωB97M-V": 11.14, "PBE0-D3(BJ)": 11.27, "r²SCAN-D4": 11.26, "B2GP-PLYP-D3(BJ)": 10.82, "CCSD(T)": 10.91}, "agreement": "They agree on its sign, and span 0.45 eV (4% of ωB97M-V's).", "of_which_eV": {"zero-point": -0.22, "spin–orbit": -0.02}}]}], "notes": ["In ωB97M-V the lowest dissociative ionisation here is e⁻ + RuO2(OH)2 → RuO2(OH)⁺ + OH + 2 e⁻, at 12.84 eV. It's the lowest in the other methods too.", "In ωB97M-V the lowest dissociative attachment here is e⁻ + RuO2(OH)2 → RuO2(OH)⁻ + OH, at -0.22 eV. It's the lowest in the other methods too."]}, "structures": [{"species": "RuO2(OH)2", "spin": "singlet", "spins_relaxed": ["singlet", "triplet"], "starts_relaxed": {"by the learned potential": 38, "by DFT": 10}, "in_ωB97X-D3(BJ)": {"parts": [{"part": "Ru", "count": 1, "Hirshfeld_charge_e": 0.89}, {"part": "O", "count": 2, "distances_Å": {"Ru–O": 1.647}, "Hirshfeld_charge_e": -0.29}, {"part": "OH", "count": 1, "distances_Å": {"Ru–O": 1.874}, "Hirshfeld_charge_e": -0.16}, {"part": "OH", "count": 1, "distances_Å": {"Ru–O": 1.854}, "Hirshfeld_charge_e": -0.15}], "angles_degrees": {"O–Ru–O": [83, 110, 125]}, "zero_point_energy_eV": 0.981, "harmonic_wavenumbers_cm⁻¹": "232 242 279 282 363 501 636 697 732 1028 1039 1067 1126 3753 3843", "atoms_Å": "Ru 0.000 0.000 0.000; O -0.501 -1.247 -0.952; O 0.838 1.320 -0.518; O -1.379 0.525 1.155; H -2.089 0.971 0.680; O 0.764 -0.662 1.555; H 0.154 -0.468 2.284"}}, {"species": "RuO2(OH)2⁺", "spin": "doublet", "⟨S²⟩_in_ωB97M-V": 0.78, "starts_relaxed": {"by the learned potential": 28, "by DFT": 9}, "in_ωB97X-D3(BJ)": {"parts": [{"part": "Ru", "count": 1, "Hirshfeld_charge_e": 1.14, "Hirshfeld_spin": 0.38}, {"part": "O", "count": 1, "distances_Å": {"Ru–O": 1.677}, "Hirshfeld_charge_e": -0.11, "Hirshfeld_spin": 0.65}, {"part": "O", "count": 1, "distances_Å": {"Ru–O": 1.615}, "Hirshfeld_charge_e": -0.1, "Hirshfeld_spin": -0.04}, {"part": "OH", "count": 2, "distances_Å": {"Ru–O": 1.794}, "Hirshfeld_charge_e": 0.04, "Hirshfeld_spin": 0.0}], "angles_degrees": {"O–Ru–O": [103, 106, 112, 115, 116]}, "zero_point_energy_eV": 0.927, "harmonic_wavenumbers_cm⁻¹": "52 212 245 249 383 428 554 791 797 891 897 928 1107 3703 3714", "atoms_Å": "Ru 0.000 0.000 0.000; O 0.338 -0.425 -1.587; O 0.592 -1.194 0.911; O -1.786 0.167 0.010; H -2.305 0.204 -0.815; O 0.836 1.579 0.176; H 1.188 2.057 -0.597"}}, {"species": "RuO2(OH)2⁻", "spin": "doublet", "⟨S²⟩_in_ωB97M-V": 0.76, "spins_relaxed": ["doublet", "quartet"], "starts_relaxed": {"by the learned potential": 32, "by DFT": 10}, "in_ωB97X-D3(BJ)": {"parts": [{"part": "Ru", "count": 1, "Hirshfeld_charge_e": 0.61, "Hirshfeld_spin": 0.53}, {"part": "O", "count": 2, "distances_Å": {"Ru–O": 1.704}, "Hirshfeld_charge_e": -0.49, "Hirshfeld_spin": 0.23}, {"part": "OH", "count": 1, "distances_Å": {"Ru–O": 1.92}, "Hirshfeld_charge_e": -0.33, "Hirshfeld_spin": 0.0}, {"part": "OH", "count": 1, "distances_Å": {"Ru–O": 1.945}, "Hirshfeld_charge_e": -0.31, "Hirshfeld_spin": 0.01}], "angles_degrees": {"O–Ru–O": [82, 111, 114, 118]}, "zero_point_energy_eV": 0.916, "harmonic_wavenumbers_cm⁻¹": "131 170 190 267 338 363 568 585 643 859 936 970 1077 3786 3891", "atoms_Å": "Ru 0.000 0.000 0.000; O 1.687 -0.198 -0.142; O -0.586 1.035 1.221; O -0.928 0.148 -1.674; H -1.422 -0.680 -1.746; O -0.918 -1.714 0.029; H -0.692 -2.167 0.844"}}], "notes_on_the_results": {"doubts": ["ωB97M-V is 0.67 eV from CCSD(T) for e⁻ + RuO2(OH)2 → RuO(OH)2 + O⁻ (and over 0.35 eV for the vertical ionisation energy, the vertical electron affinity, the anion's vertical detachment energy and 4 more thresholds), so the main value is unsure.", "CCSD(T) is unsure, since its triples move it by 1.10 eV for e⁻ + RuO2(OH)2 → RuO(OH)2 + O⁺ + 2 e⁻ (and over 0.6 eV for the anion's vertical detachment energy and 4 more thresholds).", "The double hybrid lies 0.77 eV outside the other functionals' range for the vertical ionisation energy. Either side may be wrong, as where one determinant describes a species badly.", "In the reference determinant of B2GP-PLYP-D3(BJ), RuO2(OH)2⁺ is a mixture of spins (⟨S²⟩ is 1.16, against 0.75 for a pure doublet), which makes B2GP-PLYP-D3(BJ) less sure.", "The methods disagree on the spin of RuO(OH)2: the singlet is lower in ωB97M-V, by up to 0.05 eV. The relaxed RuO(OH)2 is taken as the triplet in every method.", "In the reference determinant of B2GP-PLYP-D3(BJ), RuO(OH)2⁺ is a mixture of spins (⟨S²⟩ is 1.00, against 0.75 for a pure doublet), which makes B2GP-PLYP-D3(BJ) less sure.", "In the reference determinant of B2GP-PLYP-D3(BJ), RuO2(OH)2⁺ at the neutral's structure is a mixture of spins (⟨S²⟩ is 1.44, against 0.75 for a pure doublet), which makes B2GP-PLYP-D3(BJ) less sure."]}, "run_times": ["search over shapes, conformers and spins, with the learned potential OrbMol-v2, 3 runs (5 to 7 atoms): 13 to 34 s each on 4 vCPUs (AMD EPYC, Intel Xeon).", "ωB97X-D3(BJ) relaxations of a neutral species, with its vibrations, and its single points in four functionals and with spin–orbit coupling, and its ions at that structure, its Hartree–Fock orbitals and its dipole in small fields, in PySCF, 5 runs (1 to 7 atoms): 21 to 1,281 s each on 4 vCPUs (AMD EPYC, Intel Xeon).", "CCSD(T) in a quadruple-zeta basis, in PySCF, 18 runs (5 to 7 atoms): 96 to 1,513 s each on 16 vCPUs (AMD EPYC, Intel Xeon).", "search over the ions' shapes, conformers and spins, with the learned potential OrbMol-v2, 3 runs (5 to 7 atoms): 33 to 54 s each on 4 vCPUs (AMD EPYC).", "ωB97X-D3(BJ) relaxations of a cation, with its vibrations, and its single points in four functionals and with spin–orbit coupling, in PySCF, 5 runs (1 to 7 atoms): 7 to 928 s each on 4 vCPUs (AMD EPYC, Intel Xeon).", "ωB97X-D3(BJ) relaxations of an anion, with its vibrations, and its single points in four functionals and with spin–orbit coupling, in PySCF, 5 runs (1 to 7 atoms): 10 to 1,055 s each on 4 vCPUs (AMD EPYC, Intel Xeon).", "CCSD(T) in a quadruple-zeta basis, in PySCF, 6 runs (1 to 2 atoms): 5 to 10 s each on 4 vCPUs (AMD EPYC).", "a repeat of a neutral's Hartree–Fock orbitals, in PySCF (7 atoms): 12 s on 16 vCPUs (Intel Xeon)."]}